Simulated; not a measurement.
{"formula": "La4GeBiSe2", "space_group": "P2/m", "property": "relaxed structure and formation energy", "method": {"name": "r²SCAN+rVV10", "program": "dft"}, "notes": ["A learned potential took the relaxation's first steps, and DFT finished it. No distortion of lower symmetry was looked for, except any that an order of spins or orbitals brings, so the crystal may be unstable against one.", "The values with spin–orbit coupling rest on a further run, with no atom moved. All the others leave it out.", "The hull is built from a list of measured and predicted phases of these elements, in the same method. Most of those were relaxed by a learned potential and then loosely by DFT, which in a few left the potential's cell as it was.", "Without spin–orbit coupling, which lowers free atoms of Tl, Pb, Bi and Po, the cohesive energy is too high.", "The states at the Fermi level are averaged over about 0.1 eV.", "A label such as La1 counts that element's sites, in the structure's order.", "The formation energy is relative to double hcp La, diamond Ge, rhombohedral Bi and trigonal Se.", "Our list of phases has no other structure of this formula, so none was compared."], "values": {"formation_energy_eV_per_atom": -1.726, "energy_above_hull_meV_per_atom": 46, "cohesive_energy_eV_per_atom": 5.34, "band_gap_eV": 0.0, "states_at_fermi_level_per_eV_per_atom": 0.3, "unenhanced_sommerfeld_coefficient_mJ_per_K2_per_mol_of_atoms": 0.7, "density_g_per_cm3": 6.67, "volume_Å3_per_atom": 30.99, "magnetic_order": "none", "formation_energy_with_spin_orbit_eV_per_atom": -1.725, "band_gap_with_spin_orbit_eV": 0.0, "states_at_fermi_level_with_spin_orbit_per_eV_per_atom": 0.3, "dimensions_of_bonding": 3, "is_polar": false, "nearest_neighbours_Å": {"La–Ge": 3.08, "La–Se": 3.09, "La–Bi": 3.2}, "neighbours": {"La1": "1 Ge at 3.08 Å, 3 Se (2 at 3.09 and 1 at 3.21 Å) and 2 Bi at 3.20 Å", "La2": "3 Se (1 at 3.09 and 2 at 3.19 Å), 2 Ge at 3.09 Å and 1 Bi at 3.20 Å", "Ge": "6 La (2 at 3.08 and 4 at 3.09 Å) [octahedron]", "Bi": "6 La at 3.20 Å [octahedron]", "Se1": "6 La at 3.09 Å [SeLa₆ octahedron]", "Se2": "6 La (4 at 3.19 and 2 at 3.21 Å) [SeLa₆ octahedron]"}, "lowest_mixture_of_other_formulas": [{"formula": "La3GeSe2", "space_group": "Immm", "share_of_atoms": 0.75, "formation_energy_eV_per_atom": -1.928, "structure_is_from": "OQMD"}, {"formula": "LaBi", "space_group": "Fm-3m", "share_of_atoms": 0.25, "formation_energy_eV_per_atom": -1.305, "structure_is_from": "the Materials Project"}], "energy_above_that_mixture_meV_per_atom": 46}, "structure": {"cell": {"a": 7.617, "b": 4.452, "c": 7.76, "beta": 109.58}, "sites": [["La", "2m", 0.2539, 0, 0.764], ["La", "2n", 0.2462, 0.5, 0.2378], ["Ge", "1a", 0, 0, 0], ["Bi", "1f", 0, 0.5, 0.5], ["Se", "1e", 0.5, 0.5, 0], ["Se", "1g", 0.5, 0, 0.5]], "relaxed_in": "r²SCAN+rVV10", "before_relaxation": {"source": "a calculated one from the Alexandria database", "space_group": "P2/m", "cell": {"a": 7.654, "b": 4.465, "c": 7.787, "beta": 109.58}, "sites": [["La", "2m", 0.2549, 0, 0.7645], ["La", "2n", 0.2472, 0.5, 0.2381], ["Ge", "1a", 0, 0, 0], ["Bi", "1f", 0, 0.5, 0.5], ["Se", "1e", 0.5, 0.5, 0], ["Se", "1g", 0.5, 0, 0.5]]}}, "notes_on_the_results": {"notes": ["Through its 3 Se, each La shares edges with 3 La, and corners with 9 La (La–Se–La 88 to 180°). That count leaves out Ge and Bi.", "No lower state came from starting with parallel spins."], "on_the_method": {"known_error": "On compounds with a large volume per atom in our tests, it missed measured formation enthalpies by 0.06 eV per atom and volumes by 1.7% on average. Its competing phases and elements may have used any of our builds. Put on one zero, their energies agreed within 0.13 meV per atom in nine of ten, but about one magnetic run in fifty ended in another state."}}, "run_times": {"relaxation_and_ground_state": ["The learned potential PET-MAD, first guess at the structure, which DFT may not use (8 atoms): 17 s on 4 vCPUs (AMD EPYC).", "r²SCAN+rVV10 single point, 2 runs (8 atoms): 13 s (140 k-points, light settings) and 14 s (36 k-points, spin-polarised) on 4 vCPUs (AMD EPYC).", "r²SCAN+rVV10 single point, 3 runs (8 atoms): from 8 s (140 k-points, spin-polarised, light settings) to 15 s (378 k-points) on 16 vCPUs (AMD EPYC), summing to 31 s.", "r²SCAN+rVV10 relaxation (8 atoms, 144 k-points, 5 steps): 12 s on 16 vCPUs (AMD EPYC).", "r²SCAN+rVV10 single point with band energies (8 atoms, 200 k-points, bands at 265 k-points): 19 s on 16 vCPUs (AMD EPYC).", "r²SCAN+rVV10 single point with density of states (8 atoms, 80 k-points, 640-point k-mesh for the density of states): 11 s on 16 vCPUs (AMD EPYC).", "r²SCAN+rVV10+SOC single point with density of states (8 atoms, 80 k-points, 640-point k-mesh for the density of states): 45 s on 16 vCPUs (AMD EPYC).", "Together these used 34 vCPU-minutes."]}}